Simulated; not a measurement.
{"formula": "BaY2Te4", "space_group": "Pnma", "property": "infrared spectrum", "method": {"name": "r²SCAN+rVV10, from the harmonic vibrations at Γ and the Born charges, with the response to a field in r²SCAN", "program": "dft", "known_error": "In our tests of r²SCAN on 200 measured infrared and Raman lines of 41 crystals, half of the frequencies were within 1.6% and nine in ten within 7%, soft ones worst, but no intensity was compared with a measurement."}, "notes": ["By symmetry, the optical modes are 14Ag + 7B1g + 14B2g + 7B3g, seen in Raman spectra alone; 13B1u + 6B2u + 13B3u, seen in infrared spectra alone; and 7Au, seen in neither.", "Only a few kinds of bond are examined in naming a mode's motion, so it may also stretch others.", "The lines are at their harmonic, transverse frequencies. Stability away from Γ wasn't calculated. Intensities are areas, averaged over directions and for a mole of the formula as it's written. A relative one has the largest as 100, and is null where symmetry forbids the line. Brackets give the direction of the field that is absorbed. Only the main shares of the kinetic energy are given.", "The values leave out spin–orbit coupling.", "The remaining notes are on the crystal's structure and ground state.", "Without spin–orbit coupling, a narrow gap in r²SCAN+rVV10 of a compound of Sb, Te, Hg or Tl can be too wide as well as too narrow.", "With spin–orbit coupling a gap in r²SCAN+rVV10 is usually too narrow, so it needn't be nearer the real one than the gap without."], "caution": "Some of these results are doubtful; see the notes after them.", "structure": {"cell": {"a": 13.708, "b": 4.458, "c": 16.193}, "sites": [["Ba", "4c", 0.2385, 0.25, 0.1695], ["Y", "4c", 0.059, 0.25, 0.3906], ["Y", "4c", 0.0815, 0.25, 0.9036], ["Te", "4c", 0.0914, 0.25, 0.5765], ["Te", "4c", 0.2956, 0.25, 0.8387], ["Te", "4c", 0.3723, 0.25, 0.5292], ["Te", "4c", 0.4726, 0.25, 0.284]], "relaxed_in": "r²SCAN+rVV10", "starting_structure": "a measured one from the Crystallography Open Database"}, "values": {"infrared_active_lines": 32, "strongest_line_cm-1": 130, "its_intensity_km_per_mol": 385, "total_intensity_km_per_mol": 1800, "highest_polar_longitudinal_frequency_cm-1": 202, "lines": [{"frequency_cm-1": 31, "symmetry": "Ag", "relative_intensity": null, "raman_active": true, "kinetic_energy": "Te 62%, Y 22%, Ba 16%"}, {"frequency_cm-1": 34, "symmetry": "B3u (∥ a)", "relative_intensity": 0, "raman_active": false, "kinetic_energy": "Te 64%, Y 26%"}, {"frequency_cm-1": 35, "symmetry": "Au", "relative_intensity": null, "raman_active": false, "kinetic_energy": "Te 66%, Y 27%"}, {"frequency_cm-1": 38, "symmetry": "B1u (∥ c)", "relative_intensity": 0, "raman_active": false, "kinetic_energy": "Te 64%, Y 26%"}, {"frequency_cm-1": 40, "symmetry": "B1g", "relative_intensity": null, "raman_active": true, "kinetic_energy": "Te 54%, Ba 23%, Y 22%"}, {"frequency_cm-1": 42, "symmetry": "B3u (∥ a)", "relative_intensity": 0, "raman_active": false, "kinetic_energy": "Te 63%, Ba 23%"}, {"frequency_cm-1": 44, "symmetry": "Au", "relative_intensity": null, "raman_active": false, "kinetic_energy": "Te 64%, Y 34%"}, {"frequency_cm-1": 47, "symmetry": "B2u (∥ b)", "relative_intensity": 0, "raman_active": false, "kinetic_energy": "Te 65%, Y 34%"}, {"frequency_cm-1": 48, "symmetry": "B2g", "relative_intensity": null, "raman_active": true, "kinetic_energy": "Te 51%, Ba 31%, Y 19%"}, {"frequency_cm-1": 50, "symmetry": "Ag", "relative_intensity": null, "raman_active": true, "kinetic_energy": "Te 53%, Ba 40%"}, {"frequency_cm-1": 50, "symmetry": "B3g", "relative_intensity": null, "raman_active": true, "kinetic_energy": "Te 55%, Ba 22%, Y 22%"}, {"frequency_cm-1": 53, "symmetry": "B1g", "relative_intensity": null, "raman_active": true, "kinetic_energy": "Te 63%, Y 29%"}, {"frequency_cm-1": 54, "symmetry": "B3g", "relative_intensity": null, "raman_active": true, "kinetic_energy": "Te 64%, Y 36%"}, {"frequency_cm-1": 55, "symmetry": "B2g", "relative_intensity": null, "raman_active": true, "kinetic_energy": "Te 77%, Y 19%"}, {"frequency_cm-1": 57, "symmetry": "B1u (∥ c)", "relative_intensity": 0, "raman_active": false, "kinetic_energy": "Te 43%, Ba 38%, Y 19%"}, {"frequency_cm-1": 57, "symmetry": "Ag", "relative_intensity": null, "raman_active": true, "kinetic_energy": "Te 41%, Ba 38%, Y 21%"}, {"frequency_cm-1": 58, "symmetry": "B2g", "relative_intensity": null, "raman_active": true, "kinetic_energy": "Te 71%, Ba 19%"}, {"frequency_cm-1": 64, "symmetry": "Au", "relative_intensity": null, "raman_active": false, "kinetic_energy": "Ba 68%, Te 28%"}, {"frequency_cm-1": 66, "symmetry": "B1u (∥ c)", "relative_intensity": 0, "raman_active": false, "kinetic_energy": "Te 94%"}, {"frequency_cm-1": 67, "symmetry": "B3g", "relative_intensity": null, "raman_active": true, "kinetic_energy": "Ba 57%, Te 32%"}, {"frequency_cm-1": 70, "symmetry": "B3u (∥ a)", "relative_intensity": 0, "raman_active": false, "kinetic_energy": "Te 77%"}, {"frequency_cm-1": 71, "symmetry": "B1u (∥ c)", "relative_intensity": 2, "raman_active": false, "kinetic_energy": "Te 76%, Y 20%"}, {"frequency_cm-1": 74, "symmetry": "B3u (∥ a)", "relative_intensity": 2, "raman_active": false, "kinetic_energy": "Te 69%, Ba 18%"}, {"frequency_cm-1": 74, "symmetry": "Ag", "relative_intensity": null, "raman_active": true, "kinetic_energy": "Te 86%"}, {"frequency_cm-1": 75, "symmetry": "B2u (∥ b)", "relative_intensity": 2, "raman_active": false, "kinetic_energy": "Ba 72%, Te 16%"}, {"frequency_cm-1": 75, "symmetry": "B1g", "relative_intensity": null, "raman_active": true, "kinetic_energy": "Ba 55%, Te 26%, Y 19%"}, {"frequency_cm-1": 76, "symmetry": "B2g", "relative_intensity": null, "raman_active": true, "kinetic_energy": "Te 79%, Y 20%"}, {"frequency_cm-1": 80, "symmetry": "B2g", "relative_intensity": null, "raman_active": true, "kinetic_energy": "Ba 68%, Te 29%"}, {"frequency_cm-1": 84, "symmetry": "B3u (∥ a)", "relative_intensity": 26, "raman_active": false, "kinetic_energy": "Ba 60%, Te 32%"}, {"frequency_cm-1": 84, "symmetry": "B1u (∥ c)", "relative_intensity": 8, "raman_active": false, "kinetic_energy": "Ba 50%, Te 44%"}, {"frequency_cm-1": 85, "symmetry": "Ag", "relative_intensity": null, "raman_active": true, "kinetic_energy": "Te 74%, Y 20%"}, {"frequency_cm-1": 88, "symmetry": "Ag", "relative_intensity": null, "raman_active": true, "kinetic_energy": "Te 67%, Ba 24%"}, {"frequency_cm-1": 92, "symmetry": "Ag", "relative_intensity": null, "raman_active": true, "kinetic_energy": "Te 54%, Ba 37%"}, {"frequency_cm-1": 93, "symmetry": "B2g", "relative_intensity": null, "raman_active": true, "kinetic_energy": "Te 56%, Ba 30%"}, {"frequency_cm-1": 94, "symmetry": "B1u (∥ c)", "relative_intensity": 0, "raman_active": false, "kinetic_energy": "Te 51%, Ba 43%"}, {"frequency_cm-1": 95, "symmetry": "B2u (∥ b)", "relative_intensity": 0, "raman_active": false, "kinetic_energy": "Te 99%"}, {"frequency_cm-1": 96, "symmetry": "B3u (∥ a)", "relative_intensity": 0, "raman_active": false, "kinetic_energy": "Te 82%"}, {"frequency_cm-1": 97, "symmetry": "B1g", "relative_intensity": null, "raman_active": true, "kinetic_energy": "Te 99%"}, {"frequency_cm-1": 97, "symmetry": "Au", "relative_intensity": null, "raman_active": false, "kinetic_energy": "Te 98%"}, {"frequency_cm-1": 98, "symmetry": "B3g", "relative_intensity": null, "raman_active": true, "kinetic_energy": "Te 99%"}, {"frequency_cm-1": 99, "symmetry": "B2g", "relative_intensity": null, "raman_active": true, "kinetic_energy": "Te 81%"}, {"frequency_cm-1": 100, "symmetry": "B2u (∥ b)", "relative_intensity": 0, "raman_active": false, "kinetic_energy": "Te 91%"}, {"frequency_cm-1": 100, "symmetry": "B1u (∥ c)", "relative_intensity": 21, "raman_active": false, "kinetic_energy": "Te 67%, Ba 27%"}, {"frequency_cm-1": 100, "symmetry": "B3u (∥ a)", "relative_intensity": 2, "raman_active": false, "kinetic_energy": "Te 50%, Ba 41%"}, {"frequency_cm-1": 102, "symmetry": "B2g", "relative_intensity": null, "raman_active": true, "kinetic_energy": "Te 83%"}, {"frequency_cm-1": 103, "symmetry": "Au", "relative_intensity": null, "raman_active": false, "kinetic_energy": "Te 77%, Ba 22%"}, {"frequency_cm-1": 103, "symmetry": "B1g", "relative_intensity": null, "raman_active": true, "kinetic_energy": "Te 88%"}, {"frequency_cm-1": 104, "symmetry": "Ag", "relative_intensity": null, "raman_active": true, "kinetic_energy": "Te 84%"}, {"frequency_cm-1": 105, "symmetry": "B3g", "relative_intensity": null, "raman_active": true, "kinetic_energy": "Te 79%, Ba 19%"}, {"frequency_cm-1": 112, "symmetry": "B3u (∥ a)", "relative_intensity": 2, "raman_active": false, "kinetic_energy": "Te 93%"}, {"frequency_cm-1": 119, "symmetry": "B1u (∥ c)", "relative_intensity": 4, "raman_active": false, "kinetic_energy": "Te 90%"}, {"frequency_cm-1": 119, "symmetry": "B2g", "relative_intensity": null, "raman_active": true, "kinetic_energy": "Te 77%, Y 17%"}, {"frequency_cm-1": 121, "symmetry": "Ag", "relative_intensity": null, "raman_active": true, "kinetic_energy": "Te 78%"}, {"frequency_cm-1": 126, "symmetry": "B2g", "relative_intensity": null, "raman_active": true, "kinetic_energy": "Te 72%, Y 16%"}, {"frequency_cm-1": 128, "symmetry": "Ag", "relative_intensity": null, "raman_active": true, "kinetic_energy": "Te 89%"}, {"frequency_cm-1": 130, "symmetry": "Au", "relative_intensity": null, "raman_active": false, "kinetic_energy": "Y 65%, Te 35%", "motion": "stretches Y–Te"}, {"frequency_cm-1": 130, "symmetry": "B3g", "relative_intensity": null, "raman_active": true, "kinetic_energy": "Y 62%, Te 38%", "motion": "stretches Y–Te"}, {"frequency_cm-1": 130, "symmetry": "B1g", "relative_intensity": null, "raman_active": true, "kinetic_energy": "Y 61%, Te 37%", "motion": "stretches Y–Te"}, {"frequency_cm-1": 130, "symmetry": "B2u (∥ b)", "relative_intensity": 100, "raman_active": false, "kinetic_energy": "Y 63%, Te 35%", "motion": "stretches Y–Te"}, {"frequency_cm-1": 131, "symmetry": "B3u (∥ a)", "relative_intensity": 0, "raman_active": false, "kinetic_energy": "Te 83%, Y 16%"}, {"frequency_cm-1": 133, "symmetry": "B1u (∥ c)", "relative_intensity": 3, "raman_active": false, "kinetic_energy": "Te 96%"}, {"frequency_cm-1": 138, "symmetry": "B3g", "relative_intensity": null, "raman_active": true, "kinetic_energy": "Y 66%, Te 33%", "motion": "stretches Y–Te"}, {"frequency_cm-1": 138, "symmetry": "B1g", "relative_intensity": null, "raman_active": true, "kinetic_energy": "Y 66%, Te 33%", "motion": "stretches Y–Te"}, {"frequency_cm-1": 138, "symmetry": "Au", "relative_intensity": null, "raman_active": false, "kinetic_energy": "Y 68%, Te 31%", "motion": "stretches Y–Te"}, {"frequency_cm-1": 138, "symmetry": "B2u (∥ b)", "relative_intensity": 75, "raman_active": false, "kinetic_energy": "Y 68%, Te 31%", "motion": "stretches Y–Te"}, {"frequency_cm-1": 145, "symmetry": "B1u (∥ c)", "relative_intensity": 22, "raman_active": false, "kinetic_energy": "Y 67%, Te 33%", "motion": "stretches Y–Te"}, {"frequency_cm-1": 147, "symmetry": "Ag", "relative_intensity": null, "raman_active": true, "kinetic_energy": "Y 67%, Te 33%", "motion": "stretches Y–Te"}, {"frequency_cm-1": 148, "symmetry": "B3u (∥ a)", "relative_intensity": 55, "raman_active": false, "kinetic_energy": "Y 55%, Te 45%", "motion": "stretches Y–Te"}, {"frequency_cm-1": 150, "symmetry": "Ag", "relative_intensity": null, "raman_active": true, "kinetic_energy": "Y 68%, Te 32%", "motion": "stretches Y–Te"}, {"frequency_cm-1": 155, "symmetry": "B1u (∥ c)", "relative_intensity": 95, "raman_active": false, "kinetic_energy": "Y 70%, Te 29%", "motion": "stretches Y–Te"}, {"frequency_cm-1": 158, "symmetry": "B2g", "relative_intensity": null, "raman_active": true, "kinetic_energy": "Y 59%, Te 36%", "motion": "stretches Y–Te"}, {"frequency_cm-1": 163, "symmetry": "B2g", "relative_intensity": null, "raman_active": true, "kinetic_energy": "Y 65%, Te 34%", "motion": "stretches Y–Te"}, {"frequency_cm-1": 163, "symmetry": "B3u (∥ a)", "relative_intensity": 37, "raman_active": false, "kinetic_energy": "Y 64%, Te 36%", "motion": "stretches Y–Te"}, {"frequency_cm-1": 174, "symmetry": "B2g", "relative_intensity": null, "raman_active": true, "kinetic_energy": "Y 74%, Te 24%", "motion": "stretches Y–Te"}, {"frequency_cm-1": 175, "symmetry": "B3u (∥ a)", "relative_intensity": 0, "raman_active": false, "kinetic_energy": "Y 77%, Te 19%", "motion": "stretches Y–Te"}, {"frequency_cm-1": 179, "symmetry": "B1u (∥ c)", "relative_intensity": 0, "raman_active": false, "kinetic_energy": "Y 76%, Te 23%", "motion": "stretches Y–Te"}, {"frequency_cm-1": 180, "symmetry": "Ag", "relative_intensity": null, "raman_active": true, "kinetic_energy": "Y 81%, Te 17%", "motion": "stretches Y–Te"}, {"frequency_cm-1": 181, "symmetry": "Ag", "relative_intensity": null, "raman_active": true, "kinetic_energy": "Y 68%, Te 31%", "motion": "stretches Y–Te"}, {"frequency_cm-1": 187, "symmetry": "B1u (∥ c)", "relative_intensity": 9, "raman_active": false, "kinetic_energy": "Y 71%, Te 28%", "motion": "stretches Y–Te"}, {"frequency_cm-1": 190, "symmetry": "B2g", "relative_intensity": null, "raman_active": true, "kinetic_energy": "Y 69%, Te 30%", "motion": "stretches Y–Te"}, {"frequency_cm-1": 190, "symmetry": "B3u (∥ a)", "relative_intensity": 0, "raman_active": false, "kinetic_energy": "Y 74%, Te 26%", "motion": "stretches Y–Te"}]}, "ground_state": {"method": "r²SCAN+rVV10", "program": "dft", "energy_above_hull_meV_per_atom": 0, "magnetic_order": "none"}, "notes_on_the_results": {"notes": ["The second strongest line, at 155 cm⁻¹, is 95% as strong as the strongest, so a small error could make them change places.", "The Born charges, as means over directions and each element's atoms, are 2.76 for Ba, 3.84 for Y and −2.61 for Te. A line's dipole needn't follow from the mean Born charges, since their principal values run from 3.08 to 4.40 for Y and from −3.65 to −1.88 for Te.", "The remaining notes are on the crystal's structure and ground state.", "The ground state's band edges weren't searched for again with spin–orbit coupling, so its gap with that may be too wide."]}, "run_times": {"this_property": ["r²SCAN+rVV10 finite-difference Γ-point phonons with their ground state (28 atoms, 24 k-points): 18 s on one H100 GPU.", "r²SCAN DFPT permittivity and Born charges with their ground state (28 atoms, 24 k-points, further k-points of its own for the field's response): 2.7 min on 16 vCPUs (AMD EPYC).", "Together these used 44 vCPU-minutes and 18 s of an H100."]}}